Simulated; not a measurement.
{"formula": "Sr3Ta4O12", "space_group": "Im-3", "property": "surface energy and work function", "of": {"face": "(1 1 0)", "terminations": ["half a plane of O, with Sr2Ta2O2 at 1.34 Å, 4 O at 2.72 Å and SrTa2O2 at 4.17 Å beneath it as cut", "half a plane of O, with SrTa2O2 at 1.41 Å, 4 O at 2.85 Å and Sr2Ta2O2 at 4.23 Å beneath it as cut"]}, "method": {"name": "r²SCAN on a slab", "program": "dft", "known_error": "In our r²SCAN tests, work functions were 0.2 eV too low on average and up to 0.7 (37 faces of 16 crystals), and five elements' mean surface energies within 21% of measurement; compounds' are untested."}, "notes": ["The surface stress is rough: in our test on one face of a metal, it went from 0.8 to 1.9 N/m with the mesh and the thickness.", "The cut leaves half of one plane on each side, and a face that ends in a whole plane can have very different values.", "The cut breaks 19.9 Sr–O (2.76 to 2.89 Å) and 8.9 Ta–O (2.00 Å) bonds per nm², for the two new faces together.", "The slab's two sides differ, so its energy and stress are their means, and any pair of numbers is in the order of the terminations.", "The slab is bare and stoichiometric. A learned potential (PET-OMat) chose its cut and starting positions, from which r²SCAN relaxed it, with its middle held. A reconstruction may have been missed, and no other thickness was tried.", "The values leave out spin–orbit coupling."], "values": {"mean_surface_energy_J_per_m2": 1.6, "work_function_eV": [3.01, 3.63], "mean_tensile_surface_stress_averaged_over_directions_N_per_m": 1.1, "outer_atoms_move_out_from_slab_middle_A": [{"O": -0.32}, {"O": -0.22}]}, "structure": {"cell": {"a": 7.988}, "sites": [["Sr", "6b", 0, 0.5, 0.5], ["Ta", "8c", 0.25, 0.25, 0.25], ["O", "24g", 0, 0.2496, 0.2619]], "relaxed_in": "r²SCAN", "starting_structure": "a calculated one from the Alexandria database", "slab": {"atoms": 38, "thickness_A": 11.3, "surface_cell": {"a": 6.92, "b": 6.92, "gamma": 109.5}}}, "ground_state": {"method": "r²SCAN", "program": "dft", "energy_above_hull_meV_per_atom": 26, "magnetic_order": "none"}, "notes_on_the_results": {"notes": ["Another cut of this face gives 1.59 J/m², as the mean of its two sides."]}, "run_times": {"this_property": ["The learned potential PET-OMat, first guess at the structure, which DFT may not use (19 atoms): 11 s on 4 vCPUs (AMD EPYC).", "The learned potential PET-OMat, screening and relaxations of candidate slabs, 4 runs: from 95 s (at most 112 atoms, 1 face) to 4.5 min (at most 112 atoms, 7 faces) on 16 vCPUs (AMD EPYC), summing to 11 min.", "r²SCAN relaxation in a fixed cell, 2 runs (cell with vacuum): 48 s (57 atoms, 25 k-points, 7 steps) and 3.9 min (95 atoms, 15 k-points, 8 steps) on 16 vCPUs.", "r²SCAN single point, 2 runs (49 k-points, cell with vacuum): 5 s (57 atoms) and 9 s (95 atoms) on one H100 GPU.", "r²SCAN single point, 2 runs (19 atoms): 1.8 min (833 k-points) and 3.9 min (1,274 k-points) on 4 vCPUs.", "r²SCAN relaxation in a fixed cell, 3 runs (cell with vacuum): from 71 s (38 atoms, 36 k-points, 9 steps) to 6.2 min (95 atoms, 15 k-points, 11 steps) on 16 vCPUs (AMD EPYC), summing to 10 min.", "r²SCAN single point, 5 runs: from 52 s (38 atoms, 64 k-points, cell with vacuum) to 5.0 min (95 atoms, 35 k-points, cell with vacuum) on 16 vCPUs (AMD EPYC), summing to 9.3 min.", "Together these used 9.8 vCPU-hours and 14 s of an H100.", "These runs were for 5 cuts of its faces together."]}}